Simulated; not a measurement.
{"material": "amorphous Ge₅₀In₂₀Se₃₀", "family": "infrared chalcogenide glasses", "design": {"base": "Ge", "second": "In", "second_percent": 20, "third": "Se", "third_percent": 30, "fourth": null, "fourth_percent": 0}, "nominal_atomic_percent": {"Ge": 50.0, "In": 20.0, "Se": 30.0}, "method": "One cell of this glass, which learned potentials quenched from the melt and DFT then relaxed. One cell's values scatter about the glass's. The melts were cooled under a load, which was chosen to bring six trial glasses near their measured densities. So fast a quench leaves more disorder than a real glass has, and the composition may really crystallise or unmix. The cells were relaxed in r²SCAN+rVV10 at one k-point, without spin, first by VASP and then more tightly by our DFT code, which moved this cell's atoms by up to 0.11 Å. The density, the neighbours, the spectrum and HSE06's levels are our DFT code's, of the cells as it left them. The moduli, the formation energy and any dielectric constant are VASP's, of the cells as VASP had left them. A cell counts as relaxed if no force is over 0.15 eV/Å. A learned potential proposes how the ions follow a strain or a field, and directions in which it slides are pinned. That can leave one cell's modulus a fifth too high. The moduli are Voigt's averages, an upper bound. Neighbours are counted within 0.4 Å of the sum of their covalent radii but not across four-membered rings, and their means are over the atoms. The mean bond length averages each kind of bond's median. The formation energy is from the elements' crystals and molecules, whose runs had their own cutoff and k-meshes, with no correction. The electrons' responses are plain r²SCAN's. The spectrum is our DFT code's, of independent electrons on a 2×2×2 mesh, with the empty bands raised by HSE06's shift. Tauc's line is fitted where α is 100,000 to 400,000 per cm. The index is at 1550 nm, from that spectrum alone. The index leaves out the defects' absorption, below the Tauc gap or under 0.25 eV in r²SCAN. A nearly gapless cell's index can be a fifth from the others'. In plain r²SCAN this cell's gap is 0.31 eV at Γ, but 0.08 eV on the spectrum's mesh, so a gap at Γ overstates its band gap.", "check_against_measurements": {"summary": "Against measurements on chalcogenide films and glasses, this method's mean error, and its root-mean-square error in a change, were: density 3% low and 4% (32 cases, and 1 with no value); Young's modulus 14% low and 20% (32 cases); index 7% high and 11% (18 cases); dielectric constant κ 4% high and 24% (8 cases, and 2 with no value); Tauc gap 22% low and 29% (27 cases). Over amorphous materials of all sorts, they were 1% high and 2% for 50 bond lengths, and 1% high and 13% for 53 coordination numbers. Between like materials the Tauc gap did no better than predicting no change. There were too few cases to judge dielectric constant κ. No formation energy or thermal conductivity was compared. The check didn't have our DFT code's relaxation, spectra and levels, so the errors with those are untested.", "properties": {"density": {"bar": "met", "least_change_taken_as_resolved": "10%"}, "Young's modulus": {"bar": "missed, with an error in a change of 20%, against a bar of 13% and 44% for predicting no change", "least_change_taken_as_resolved": "22%"}, "refractive index": {"bar": "missed, with an error in a change of 11%, against a bar of 3.5% and 22% for predicting no change", "least_change_taken_as_resolved": "13%"}, "mean bond length": {"bar": "missed, with an error in a change of 2.7% among films, against a bar of 2% and 22% for predicting no change", "least_change_taken_as_resolved": "4%"}, "mean coordination number": {"bar": "missed, with an error in a change of 13% (15% among films), against a bar of 10% and 69% for predicting no change", "least_change_taken_as_resolved": "17%"}}, "failed": {"Tauc gap, between like materials": "an error in a change of 29%, against a bar of 9% and 24% for predicting no change"}}, "atoms_in_the_cell": {"Ge": 50, "In": 20, "Se": 30}, "density_g_per_cm3": 5.384, "youngs_modulus_gpa": null, "mean_coordination": 3.54, "mean_bond_length_angstrom": 2.581, "formation_energy_ev_per_atom": -0.124, "refractive_index": null, "bulk_modulus_gpa": null, "shear_modulus_gpa": null, "hse06_gap_between_levels_at_gamma_ev": 0.433, "failures": ["It gave no response to a field. As VASP had left it, its gap in r²SCAN is under 0.25 eV, which is too narrow for a finite field."], "structure_from_the_learned_potential": {"cubic_cell_side_angstrom": 13.7, "positions_angstrom": {"Ge": [[5.395, 7.621, 8.551], [4.285, 2.851, 1.966], [9.414, 12.25, 10.684], [4.157, 2.739, 6.796], [9.099, 2.724, 10.609], [0.299, 0.225, 5.351], [2.612, 11.078, 3.347], [11.418, 11.136, 2.349], [2.886, 12.579, 10.402], [12.421, 8.748, 4.848], [1.707, 11.465, 1.021], [1.449, 9.386, 13.226], [8.185, 8.411, 5.302], [6.187, 9.912, 8.938], [13.629, 1.185, 1.796], [1.779, 2.931, 7.264], [3.609, 9.043, 11.969], [12.977, 7.981, 12.84], [5.137, 10.563, 6.873], [3.002, 0.81, 11.913], [3.208, 13.355, 0.402], [1.11, 9.692, 4.86], [0.512, 0.841, 7.786], [2.23, 7.474, 5.576], [10.918, 5.62, 7.127], [4.417, 0.749, 5.322], [2.435, 13.484, 4.165], [5.79, 8.977, 5.102], [9.945, 0.759, 1.485], [11.277, 10.936, 4.806], [3.516, 7.462, 10.086], [2.397, 1.176, 2.131], [1.869, 5.587, 4.026], [4.088, 4.689, 3.582], [7.658, 4.333, 5.627], [9.056, 10.678, 5.855], [8.638, 6.366, 6.717], [4.359, 8.299, 1.766], [13.3, 11.678, 6.031], [5.076, 10.343, 3.039], [4.626, 7.088, 6.245], [12.246, 7.646, 7.066], [7.481, 6.378, 8.904], [4.779, 10.887, 10.764], [5.974, 12.762, 6.247], [12.342, 1.664, 3.936], [0.844, 6.996, 7.531], [13.194, 12.493, 1.302], [1.185, 4.834, 8.644], [5.199, 4.685, 5.724]], "In": [[6.757, 3.905, 1.199], [12.438, 12.557, 12.467], [9.11, 7.055, 3.248], [8.672, 10.914, 8.499], [8.106, 5.713, 12.906], [5.594, 13.027, 1.717], [10.992, 3.619, 8.95], [7.194, 10.106, 0.885], [2.488, 10.553, 7.107], [11.578, 8.776, 1.204], [5.489, 2.015, 8.876], [1.026, 5.566, 1.556], [8.831, 1.89, 6.154], [11.833, 3.955, 5.232], [5.175, 4.914, 12.181], [1.351, 3.001, 12.055], [11.123, 8.309, 10.94], [12.887, 12.008, 8.69], [7.835, 0.437, 11.808], [11.128, 3.656, 1.236]], "Se": [[3.091, 5.082, 10.106], [9.057, 7.792, 0.728], [7.609, 1.177, 0.682], [7.616, 12.173, 4.591], [10.105, 0.651, 3.996], [2.754, 13.21, 8.067], [8.452, 7.5, 10.818], [5.244, 1.692, 11.467], [11.34, 9.379, 8.543], [12.945, 1.988, 13.327], [5.884, 1.428, 3.577], [5.536, 6.369, 2.603], [5.325, 8.029, 13.262], [13.019, 5.634, 13.371], [7.214, 4.041, 9.632], [1.615, 8.629, 9.104], [1.942, 8.08, 1.593], [0.768, 11.419, 10.879], [10.428, 10.604, 12.164], [11.338, 1.77, 7.133], [10.1, 4.131, 12.301], [7.38, 0.236, 7.924], [11.884, 6.98, 3.263], [0.948, 3.628, 5.092], [8.614, 4.423, 3.361], [13.274, 4.217, 10.265], [6.295, 11.745, 12.379], [2.885, 4.311, 0.133], [11.383, 13.639, 10.245], [9.429, 12.06, 1.395]]}}, "structure_relaxed_by_dft": {"cubic_cell_side_angstrom": 13.678, "positions_angstrom": {"Ge": [[5.446, 7.56, 8.583], [4.413, 2.786, 1.989], [9.39, 12.314, 10.7], [4.189, 2.775, 6.766], [8.992, 2.673, 10.491], [0.226, 0.391, 5.233], [2.584, 11.054, 3.457], [11.292, 11.193, 2.36], [2.845, 12.567, 10.312], [12.36, 8.795, 4.989], [1.739, 11.46, 1.079], [1.453, 9.362, 13.329], [8.192, 8.398, 5.407], [6.142, 9.882, 8.944], [0.114, 1.218, 1.686], [1.833, 3.003, 7.209], [3.495, 8.985, 11.92], [12.946, 8.061, 12.945], [5.191, 10.466, 6.8], [2.98, 0.725, 11.942], [3.452, 13.158, 0.413], [0.861, 10.105, 5.04], [0.598, 0.917, 7.693], [2.261, 7.52, 5.418], [10.904, 5.57, 7.087], [4.408, 0.759, 5.325], [2.413, 13.493, 4.135], [5.786, 8.779, 5.094], [10.012, 0.284, 0.938], [11.106, 10.931, 4.797], [3.496, 7.417, 10.045], [2.544, 1.127, 2.031], [1.906, 5.475, 4.04], [4.161, 4.627, 3.595], [7.749, 4.203, 5.92], [8.962, 10.707, 5.941], [8.621, 6.393, 6.809], [4.329, 8.263, 1.834], [13.015, 11.907, 5.872], [5.071, 10.28, 3.146], [4.575, 6.962, 6.31], [12.186, 7.625, 7.136], [7.594, 6.447, 9.041], [4.69, 10.831, 10.733], [5.882, 12.76, 6.386], [12.438, 1.796, 3.658], [0.853, 7.012, 7.396], [13.198, 12.502, 1.304], [1.11, 4.869, 8.566], [5.327, 4.669, 5.724]], "In": [[6.939, 3.896, 1.384], [12.483, 12.695, 12.449], [9.177, 6.973, 3.417], [8.625, 10.844, 8.607], [8.081, 5.592, 12.945], [6.017, 12.892, 1.718], [10.813, 3.431, 8.716], [7.144, 9.88, 0.9], [2.594, 10.424, 7.005], [11.535, 8.775, 1.351], [5.422, 2.009, 8.898], [1.172, 5.452, 1.508], [8.431, 1.482, 5.834], [11.536, 3.875, 5.08], [5.2, 5.019, 12.159], [1.394, 2.955, 11.896], [11.114, 8.498, 11.046], [12.844, 12.291, 8.565], [7.61, 0.405, 11.719], [11.136, 3.967, 1.056]], "Se": [[2.99, 5.059, 10.061], [9.077, 7.666, 0.857], [7.756, 1.322, 0.533], [7.742, 12.539, 4.87], [10.265, 0.83, 3.339], [2.722, 13.147, 7.944], [8.521, 7.554, 11.027], [5.159, 1.792, 11.509], [11.378, 9.394, 8.61], [12.963, 2.144, 13.306], [5.911, 1.428, 3.562], [5.579, 6.336, 2.602], [5.203, 7.984, 13.242], [13.192, 5.694, 13.226], [7.11, 4.113, 9.627], [1.644, 8.633, 9.032], [1.895, 8.024, 1.669], [0.685, 11.501, 10.744], [10.414, 10.774, 12.276], [11.02, 1.672, 6.785], [10.096, 4.153, 12.07], [7.108, 0.038, 8.292], [11.966, 6.999, 3.362], [0.954, 3.516, 5.024], [8.779, 4.328, 3.66], [13.176, 3.954, 10.075], [6.294, 11.616, 12.315], [2.958, 4.185, 0.04], [11.343, 0.079, 10.263], [8.994, 11.822, 1.743]]}}, "structure_as_vasp_had_left_it": {"cubic_cell_side_angstrom": 13.697, "positions_angstrom": {"Ge": [[5.445, 7.577, 8.588], [4.418, 2.787, 1.952], [9.415, 12.329, 10.729], [4.173, 2.792, 6.765], [8.995, 2.677, 10.514], [0.236, 0.371, 5.244], [2.627, 11.071, 3.446], [11.299, 11.221, 2.366], [2.848, 12.584, 10.334], [12.382, 8.792, 4.978], [1.752, 11.475, 1.075], [1.461, 9.378, 13.341], [8.215, 8.421, 5.426], [6.147, 9.9, 8.956], [0.115, 1.214, 1.69], [1.809, 2.994, 7.217], [3.507, 8.995, 11.937], [12.972, 8.076, 12.958], [5.208, 10.5, 6.808], [2.975, 0.73, 11.958], [3.46, 13.182, 0.411], [0.921, 10.032, 5.0], [0.546, 0.913, 7.715], [2.245, 7.522, 5.446], [10.923, 5.59, 7.108], [4.428, 0.771, 5.329], [2.432, 13.511, 4.143], [5.807, 8.821, 5.091], [10.015, 0.26, 0.923], [11.145, 10.948, 4.805], [3.499, 7.431, 10.057], [2.546, 1.13, 2.036], [1.903, 5.485, 4.04], [4.157, 4.622, 3.578], [7.741, 4.224, 5.965], [8.997, 10.736, 5.955], [8.637, 6.414, 6.839], [4.342, 8.263, 1.824], [13.099, 11.871, 5.871], [5.107, 10.294, 3.112], [4.588, 7.0, 6.3], [12.196, 7.652, 7.147], [7.599, 6.473, 9.065], [4.698, 10.847, 10.752], [5.907, 12.791, 6.396], [12.458, 1.789, 3.665], [0.84, 7.028, 7.428], [13.225, 12.512, 1.32], [1.112, 4.874, 8.578], [5.317, 4.69, 5.718]], "In": [[6.986, 3.901, 1.432], [12.499, 12.757, 12.482], [9.201, 6.984, 3.433], [8.639, 10.867, 8.629], [8.058, 5.582, 12.963], [6.043, 12.923, 1.711], [10.817, 3.434, 8.733], [7.163, 9.867, 0.862], [2.6, 10.477, 7.02], [11.548, 8.797, 1.347], [5.424, 2.028, 8.9], [1.15, 5.454, 1.508], [8.433, 1.489, 5.855], [11.524, 3.889, 5.072], [5.209, 4.983, 12.152], [1.38, 2.967, 11.908], [11.119, 8.518, 11.069], [12.863, 12.197, 8.585], [7.617, 0.403, 11.721], [11.127, 3.968, 1.08]], "Se": [[2.995, 5.069, 10.077], [9.089, 7.663, 0.858], [7.771, 1.325, 0.523], [7.761, 12.551, 4.867], [10.274, 0.841, 3.323], [2.711, 13.181, 7.967], [8.521, 7.575, 11.051], [5.155, 1.796, 11.525], [11.374, 9.439, 8.618], [12.966, 2.136, 13.327], [5.934, 1.44, 3.566], [5.591, 6.343, 2.612], [5.208, 7.963, 13.25], [13.183, 5.704, 13.237], [7.117, 4.135, 9.644], [1.644, 8.659, 9.05], [1.904, 8.034, 1.667], [0.7, 11.511, 10.8], [10.431, 10.798, 12.317], [11.041, 1.677, 6.785], [10.107, 4.148, 12.093], [7.137, 0.055, 8.303], [11.987, 6.991, 3.354], [0.923, 3.543, 5.038], [8.824, 4.326, 3.721], [13.189, 3.981, 10.095], [6.303, 11.626, 12.343], [2.949, 4.194, 0.034], [11.368, 0.057, 10.247], [8.979, 11.831, 1.763]]}}, "notes_on_the_results": {"why_null": "Values of refractive_index that aren't known to be sound are left out. Values of youngs_modulus_gpa, bulk_modulus_gpa and shear_modulus_gpa that aren't known to be sound are left out."}, "run_times": ["melt and quench on a learned NEP in LAMMPS, and an anneal on PET-MAD-S 1.6, 6 runs (100 atoms): 832 to 1,537 s each on 4 vCPUs (AMD EPYC, Intel Xeon).", "r²SCAN+rVV10 relaxation in our DFT code, 6 runs (100 atoms): 102 to 309 s each on 8 vCPUs (AMD EPYC).", "r²SCAN optical spectrum and HSE06 levels in our DFT code, 6 runs (100 atoms): 98 to 132 s each on 16 vCPUs (AMD EPYC)."]}